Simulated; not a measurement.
{"formula": "Sr2AuGa4Al3", "space_group": "P-4m2", "property": "plasma frequency and Fermi velocity", "method": {"name": "r²SCAN", "program": "The DFT code and BoltzTraP2 26.3.1", "known_error": "In our tests on 28 metals, its plasma frequencies missed the measured ones by 13% in the median and were mostly too high, most of all in the magnets Fe and FeSn, at 1.7 and 2.6 times the measured."}, "notes": ["The sums over the Fermi surface are at 300 K, without spin–orbit coupling. The plasma frequency is Drude's, unscreened. All electrons are taken to have one mean free path λ, which isn't calculated. Correlations that make electrons heavier are left out."], "caution": "Some of these results are doubtful; see the notes after them.", "values": {"plasma_frequency_eV": 4.6, "rms_fermi_velocity_1e5_m_per_s": 7.52, "resistivity_times_mean_free_path_1e-16_ohm_m2": 18.5, "lowest_plasma_frequency_eV": 3.27, "highest_plasma_frequency_eV": 5.13, "resistivity_times_mean_free_path_along_best_axis_1e-16_ohm_m2": 15.6, "resistivity_times_mean_free_path_along_worst_axis_1e-16_ohm_m2": 29.6}, "structure": {"cell": {"a": 4.391, "c": 10.971}, "sites": [["Sr", "2g", 0, 0.5, 0.25], ["Au", "1a", 0, 0, 0], ["Ga", "1c", 0.5, 0.5, 0.5], ["Ga", "1d", 0, 0, 0.5], ["Ga", "2g", 0, 0.5, 0.8653], ["Al", "1b", 0.5, 0.5, 0], ["Al", "2g", 0, 0.5, 0.6314]], "relaxed_in": "r²SCAN", "starting_structure": "a calculated one from the Alexandria database"}, "ground_state": {"method": "r²SCAN", "program": "dft", "energy_above_hull_meV_per_atom": 67, "magnetic_order": "none"}, "notes_on_the_results": {"notes": ["The plasma frequency is 5.13 eV in the ab plane and 3.27 along c, with a root mean square of 4.60. On their own k-mesh, these sums have 0.30 states per eV and atom at the Fermi level.", "The resistivity times λ is 15.6 × 10⁻¹⁶ Ω m² in the ab plane and 29.6 along c, with a harmonic mean of 18.5.", "A check of the slopes at some points suggests that the interpolation makes the plasma frequency about 6% too low."]}, "run_times": {"this_property": ["r²SCAN single point with band energies (10 atoms, 200 k-points, bands at 50 k-points): 18 s on 4 vCPUs (AMD EPYC).", "r²SCAN single point with band energies, 17 runs (10 atoms, 200 k-points): from 12 s (bands at 105 k-points) to 74 s (bands at 2,271 k-points) on 16 vCPUs (AMD EPYC), summing to 12 min.", "BoltzTraP2, band interpolation and Boltzmann transport, 5 runs (10 atoms, 4 bands): from 7 s (50 irreducible k-points) to 24 s (1,560 irreducible k-points) on 4 vCPUs (AMD EPYC), summing to 58 s.", "BoltzTraP2, band interpolation and Boltzmann transport, 2 runs (10 atoms, 4 bands): 1.7 min (4,224 irreducible k-points) and 21 min (11,352 irreducible k-points) on 32 vCPUs (AMD EPYC).", "Together these used 15 vCPU-hours."]}}